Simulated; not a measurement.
{"formula": "FeSi", "space_group": "P2_1", "property": "relaxed structure and ground state", "method": {"name": "r²SCAN0", "program": "dft", "in_general": "The crystal is relaxed with density functional theory in a plane-wave PAW code, using r²SCAN0, a hybrid of r²SCAN with a quarter of exact exchange, with spin. DFT starts from a learned potential's guess (PET-MAD or PET-OMat) where that lies near the starting structure, and from the starting structure too where the guess goes far. A few collinear magnetic orders are tried wherever a moment survives, and the relaxation keeps the starting symmetry unless such an order lowers it. All this is at 0 K, for perfectly ordered crystals, without zero-point energy, spin–orbit coupling, a Hubbard U or long-range dispersion forces. Here r²SCAN relaxes each crystal first and searches its magnetic orders. r²SCAN0 then relaxes it again on a coarser k-mesh, and its energy is corrected to the usual mesh by the change that r²SCAN shows between the two. In HSE06, where we tested it, that leaves an error of about 2 meV per atom in an insulator, and up to 20 in a metal. Where both functionals give a crystal no moments and a gap of over 0.15 eV, and r²SCAN shows that the coarser mesh displaces its structure, that is corrected in the same way."}, "caution": "Some of these results are doubtful; see the notes after them.", "values": {"volume_Å3_per_atom": 11.46, "density_g_per_cm3": 6.08, "formation_energy_eV_per_atom": -0.008, "band_gap_eV": 0.83, "least_direct_gap_eV": 1.01, "magnetic_order": "antiferromagnetic", "net_spin_moment_μB_per_formula_unit": 0.0, "largest_atomic_spin_moment_μB": 2.33}, "structure": {"cell": {"a": 4.399, "b": 4.541, "c": 4.588, "beta": 91.31}, "sites": [["Fe", "2a", 0.1302, 0, 0.382], ["Fe", "2a", 0.3513, 0.6963, 0.8713], ["Si", "2a", 0.1581, 0.1856, 0.9004], ["Si", "2a", 0.3434, 0.5052, 0.3823]], "relaxed_in": "r²SCAN0", "starting_structure": "a calculated one from the Materials Project", "before_relaxation": {"space_group": "P2_13", "cell": {"a": 4.402}, "sites": [["Fe", "4a", 0.1131, 0.1131, 0.1131], ["Si", "4a", 0.4087, 0.4087, 0.4087]]}}, "notes_on_the_results": {"notes": ["Relaxed FeSi: space group P2_1, 8 atoms in the primitive cell, 11.46 Å³ per atom, 6.08 g/cm³", "The crystal began in space group P2_13 with 8 atoms in the primitive cell, and lost some of that symmetry.", "Neighbours: Fe1 has 7 Si at 2.29 to 2.53 Å and 6 Fe at 2.55 to 2.91 Å. Fe2 has 7 Si at 2.28 to 2.50 Å and 6 Fe at 2.55 to 2.91 Å. Si1 has 7 Fe at 2.29 to 2.52 Å and 5 Si at 2.66 to 2.83 Å. Si2 has 7 Fe at 2.28 to 2.53 Å and 3 Si (1 at 2.66, 1 at 2.70 and 1 at 2.75 Å).", "Formation energy: −0.008 eV per atom, from ferromagnetic bcc Fe (space group Im-3m) and Si (space group Fd-3m).", "Magnetism: antiferromagnetic, with no net moment. Spins are parallel out to 2.73 Å, and opposed in all of the Fe1–Fe1 pairs at 2.77 Å and in all of the Fe1–Fe2 pairs at 2.79 Å. The moments within atomic spheres, whose radii are about 0.4 of each atom's shortest bond and so grow with it, are Fe1 ±2.33, Fe2 ±2.12, Si1 ±0.12 μB. r²SCAN searched the magnetic orders from 14 collinear starts, and its best with opposed spins was then relaxed in r²SCAN0, as were parallel spins. In r²SCAN0 it lies 64 meV per Fe below them, give or take 40 on these k-meshes. So that difference isn't given as the energy between orders. In r²SCAN itself, the best order with opposed spins lies 1.9 meV per Fe below parallel spins.", "r²SCAN0 began from r²SCAN's result, and ran on a coarser k-mesh. r²SCAN makes this crystal a metal, unlike r²SCAN0, so it can't correct the energy for that mesh, which may leave it off by a few meV per atom.", "r²SCAN had relaxed the crystal to 10.97 Å³ per atom.", "Band gap (r²SCAN0): 0.83 eV, indirect. The least direct gap is 1.01 eV. That is in the zone of the magnetic cell, which is twice as large as the crystal's primitive cell and folds its bands. The moments change markedly in r²SCAN0: one on Fe is 2.33 μB, against r²SCAN's 1.48 μB. On this structure r²SCAN has no gap."]}, "run_times": {"this_calculation": ["r²SCAN single point, 10 runs: from 9 s (8 atoms, 1,024 k-points) to 2.1 min (8 atoms, 1,024 k-points, spin-polarised) on 4 vCPUs, summing to 7.2 min.", "r²SCAN single point, 16 runs (spin-polarised): from 12 s (8 atoms, 432 k-points, light settings) to 2.2 min (16 atoms, 216 k-points, light settings) on 16 vCPUs, summing to 18 min.", "r²SCAN relaxation, 9 runs (spin-polarised): from 19 s (8 atoms, 432 k-points, 6 steps) to 6.3 min (16 atoms, 180 k-points, 10 steps) on 16 vCPUs (Intel Xeon), summing to 28 min.", "r²SCAN relaxation (8 atoms, 432 k-points, 6 steps): 95 s on 4 vCPUs (Intel Xeon).", "r²SCAN0 single point, 9 runs: from 18 s (8 atoms, 128 k-points) to 26 min (16 atoms, 64 k-points, spin-polarised) on 16 vCPUs, summing to 81 min.", "r²SCAN0 relaxation, 2 runs (spin-polarised): 5.3 min (8 atoms, 128 k-points, 11 steps) and 42 min (16 atoms, 64 k-points, 7 steps) on 16 vCPUs (AMD EPYC).", "r²SCAN single point with band energies (16 atoms, 504 k-points, bands at 344 k-points, spin-polarised): 2.0 min on 16 vCPUs (AMD EPYC).", "r²SCAN0 single point with band energies (16 atoms, 72 k-points, bands at 7 k-points, spin-polarised): 23 min on 16 vCPUs (Intel Xeon).", "Together these used 54 vCPU-hours."]}}